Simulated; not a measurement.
{"material": "amorphous SiO₂/largely crystalline HfO₂ with an oxide layer of 75% P and 25% Ba", "family": "dipole layers between amorphous silica and largely crystalline hafnia", "design": {"dopant": "P", "codopant": "Ba", "share": 25}, "added_cations_1e14_per_cm2": {"Ba": 1.81, "P": 5.44}, "method": "Learned potentials made this structure. NEP89 quenched the two films, and PET-MAD relaxed them, and then, with every mass set to 25 u, melted the middle of the stack at 5000 K, held it at 3200 K for 4.5 ps, cooled it to 1400 K in 9 ps and then to 100 K, and relaxed it. r²SCAN at 500 eV (PAW, Γ point, dipole correction) then relaxed it for up to 12 steps, towards 0.12 eV/Å. Atoms tagged 0 stayed where the potentials put them, and those tagged 2 moved as one body. The undoped stacks' and crystalline oxides' values were calculated beforehand in the DFT code, with the same PAW files. A threshold shift is the vacuum step of a blank, which is the same stack with a layer of HfO₂, less this stack's. In trials with P alone, no chain of bonds joined the silica to the hafnia in 3 of 16 cells. The shift of such a cell is that of two separate faces with the oxide between them, and not of a bonded gate stack.", "check_against_measurements": "This method missed its check: for six elements, differences between mean shifts were 0.32 V off, where 0.25 was allowed and predicting no change gives 0.44. That supports a large change's direction, and not its size. The other quantities are unchecked. No measured shift was compared for Ba. No measured shift was compared for P.", "limits": "There is no silicon channel, gate metal or fixed charge, and the layer was put at the interface by hand. The potentials have no explicit long-range electrostatics. PET-MAD's energies favour large dipoles more than r²SCAN's do, so it probably exaggerates differences between layers. The slab's free faces can set its gap. The melt's height is fixed by an assumed volume for each oxide, which the added thickness mostly repeats.", "note": "This is one small glass. Its step scatters from glass to glass by 0.6 to 1.2 V, depending on the layer, so only the mean of many is a prediction. A state's shares are as the DFT code divides it among the atoms, and another division would give other shares.", "zero_of_the_shifts": "The blank only adds HfO₂ to HfO₂, which should shift nothing, yet its vacuum step lies 0.26 ± 0.05 V from that of the stack with no layer, for an unknown cause. So the zero of these shifts is unsure by about that much, and those from the blank were mostly more negative than the measured ones.", "threshold_shift_of_all_cells_V": {"mean": -0.817, "standard_error": 0.097, "cells": 127, "mean_from_the_stack_with_no_layer": -0.553}, "r2SCAN": {"vacuum_step_hafnia_less_silica_eV": 0.461, "slab_gap_eV": 3.87, "highest_filled_state_shares": {"O": 0.95, "Si": 0.0, "Hf": 0.05, "P": 0.0, "Ba": 0.0}, "lowest_empty_state_shares": {"O": 0.74, "Si": 0.26, "Hf": 0.0, "P": 0.0, "Ba": 0.0}, "threshold_shift_V": -1.826, "largest_force_left_eV_per_angstrom": 0.119, "dopants": {"Ba": {"effective_coordination_number": 4.86, "oxygen_bond_angstrom": 2.648, "share_of_its_oxygens_on_Si": 0.0, "share_of_its_oxygens_on_Hf": 0.55}, "P": {"effective_coordination_number": 3.82, "oxygen_bond_angstrom": 1.535, "share_of_its_oxygens_on_Si": 0.1, "share_of_its_oxygens_on_Hf": 0.43}}, "Si_O_Si_bridges": 47, "oxygens_on_one_Si": 2, "O_O_bonds": 0}, "structure_from_the_learned_potentials": {"cell_angstrom": [10.5, 10.5, 30.0], "elements": "O O O O O Si Si O Si Si Si Si O O O O O O Si O O O Si O Si Si O Si Si O O O O O O Si O O O O Si O O O O Si Si Si O O O Si Si Si O O O O O O O Si O O O Si O O Si Si O O Hf O O O Hf Hf O O O O Hf O O Hf O O Hf O Hf O O O Hf O O O O O Hf Hf O O O O O O O Hf O O O O O O O Hf Hf Hf Hf O O O O O Hf O O Hf Hf O O Hf Hf O O Hf Hf O Hf Hf O O O O O O P O P O P Ba O P O O O O P O O O Ba O P O O", "tags": "0001110111010010110000111011001110100011000101001010110000100111100011111221121121211121112222111222211222222112111211222111222222121121121112211111111111111111111111111", "positions_angstrom": [[0.65, 7.372, 8.492], [7.923, 1.244, 8.721], [8.606, 9.774, 5.708], [2.416, 3.337, 12.368], [2.844, 9.76, 10.435], [7.87, 6.521, 9.891], [7.054, 9.508, 6.15], [6.628, 6.474, 10.961], [8.232, 2.784, 9.034], [5.533, 5.478, 11.648], [3.577, 5.791, 7.083], [3.699, 8.668, 11.215], [9.646, 9.429, 8.015], [1.666, 3.479, 5.156], [8.855, 7.799, 10.001], [0.365, 2.667, 7.254], [0.092, 4.438, 12.136], [3.835, 7.413, 10.196], [6.63, 6.561, 6.886], [2.725, 1.775, 6.777], [2.504, 6.864, 6.483], [7.392, 6.573, 8.33], [2.501, 1.752, 12.208], [1.312, 1.193, 11.267], [6.928, 2.933, 11.642], [6.426, 0.661, 8.458], [5.56, 0.541, 9.776], [9.404, 3.998, 11.165], [10.016, 9.482, 6.447], [9.395, 3.806, 5.383], [9.604, 2.964, 9.91], [8.787, 5.283, 10.398], [5.043, 9.472, 11.692], [0.58, 0.2, 6.264], [6.465, 1.423, 12.062], [1.262, 1.297, 7.267], [8.175, 3.65, 7.696], [7.003, 2.709, 5.457], [6.974, 3.188, 10.039], [4.526, 4.962, 10.493], [0.353, 3.848, 6.107], [1.536, 0.612, 8.696], [5.041, 6.431, 7.174], [3.95, 1.459, 11.605], [3.737, 4.37, 6.337], [3.311, 6.803, 13.399], [5.783, 1.675, 5.766], [3.136, 2.977, 5.772], [8.744, 4.565, 16.433], [4.432, 2.27, 5.039], [3.262, 3.292, 17.449], [7.929, 3.869, 6.109], [3.301, 5.884, 9.99], [1.449, 0.004, 10.167], [6.676, 9.743, 7.723], [6.801, 7.912, 5.981], [5.627, 1.62, 7.4], [6.175, 0.134, 5.324], [4.731, 3.218, 15.34], [0.434, 5.36, 6.724], [0.163, 8.031, 6.031], [10.107, 8.442, 9.204], [0.306, 9.382, 10.32], [6.07, 4.113, 12.337], [4.706, 6.243, 12.818], [0.928, 6.899, 6.937], [2.892, 5.455, 8.514], [7.207, 5.324, 5.999], [5.251, 0.554, 11.347], [1.657, 4.742, 12.223], [2.007, 5.571, 10.886], [2.09, 5.748, 13.418], [10.112, 2.531, 19.635], [1.536, 0.153, 22.948], [10.28, 8.258, 24.958], [8.875, 6.535, 19.399], [7.101, 7.548, 19.342], [3.283, 1.57, 23.432], [3.38, 9.25, 20.941], [1.52, 8.923, 19.386], [6.784, 0.2, 24.903], [0.072, 0.438, 19.187], [10.281, 6.818, 23.435], [5.043, 6.829, 19.421], [5.002, 1.376, 19.409], [8.579, 5.198, 20.886], [5.031, 7.933, 23.145], [3.149, 1.333, 21.221], [1.534, 10.454, 20.775], [2.75, 9.52, 15.153], [5.032, 9.406, 24.533], [8.543, 5.404, 22.949], [3.282, 0.2, 24.905], [8.529, 7.93, 23.147], [3.354, 2.695, 19.505], [3.307, 4.077, 21.066], [8.332, 1.482, 19.445], [6.778, 8.259, 24.961], [5.032, 2.684, 23.141], [6.784, 5.449, 24.904], [5.032, 4.156, 24.532], [1.534, 5.081, 20.872], [6.65, 9.267, 20.589], [10.285, 5.449, 24.908], [3.282, 5.451, 24.906], [3.283, 8.26, 24.959], [8.543, 0.153, 22.949], [1.534, 5.403, 22.949], [10.284, 0.198, 24.906], [10.374, 7.89, 19.869], [10.181, 4.012, 21.102], [8.533, 2.681, 23.146], [6.891, 4.028, 20.958], [10.35, 1.376, 21.327], [10.37, 6.538, 21.384], [1.532, 7.931, 23.148], [6.754, 8.529, 17.596], [3.202, 7.775, 19.514], [3.281, 6.82, 23.434], [6.78, 6.82, 23.435], [1.533, 9.406, 24.534], [3.231, 6.567, 21.242], [8.788, 4.065, 18.934], [1.441, 3.562, 19.433], [5.037, 0.157, 22.948], [10.284, 3.009, 24.956], [8.533, 9.404, 24.534], [6.781, 3.01, 24.958], [1.535, 2.681, 23.145], [1.535, 4.155, 24.533], [8.521, 10.407, 20.757], [3.285, 3.009, 24.958], [6.882, 6.55, 21.238], [5.047, 5.287, 20.789], [6.782, 1.571, 23.433], [10.311, 9.304, 21.296], [2.26, 1.002, 18.709], [8.536, 4.155, 24.533], [5.022, 10.435, 20.816], [6.723, 1.243, 21.334], [6.596, 2.558, 19.608], [10.284, 1.568, 23.432], [5.034, 5.406, 22.947], [5.008, 3.905, 19.325], [8.424, 3.198, 12.21], [3.483, 7.171, 14.973], [4.855, 8.821, 16.17], [6.016, 0.367, 17.026], [3.354, 0.438, 14.701], [2.952, 8.138, 12.563], [0.908, 0.783, 17.879], [0.893, 10.294, 16.805], [7.861, 4.462, 17.647], [0.852, 4.791, 17.01], [2.763, 7.846, 17.215], [5.61, 9.504, 17.45], [1.508, 6.39, 19.286], [2.338, 0.906, 13.616], [0.25, 2.178, 17.578], [4.746, 0.367, 14.221], [3.407, 8.339, 15.979], [4.622, 9.387, 18.627], [7.024, 5.662, 18.035], [2.216, 3.613, 15.233], [6.87, 1.992, 15.284], [8.722, 8.949, 19.345], [3.382, 3.005, 15.958], [3.143, 1.344, 15.935], [6.986, 3.172, 17.588]]}, "structure_after_r2SCAN": {"cell_angstrom": [10.5, 10.5, 30.0], "elements": "O O O O O Si Si O Si Si Si Si O O O O O O Si O O O Si O Si Si O Si Si O O O O O O Si O O O O Si O O O O Si Si Si O O O Si Si Si O O O O O O O Si O O O Si O O Si Si O O Hf O O O Hf Hf O O O O Hf O O Hf O O Hf O Hf O O O Hf O O O O O Hf Hf O O O O O O O Hf O O O O O O O Hf Hf Hf Hf O O O O O Hf O O Hf Hf O O Hf Hf O O Hf Hf O Hf Hf O O O O O O P O P O P Ba O P O O O O P O O O Ba O P O O", "tags": "0001110111010010110000111011001110100011000101001010110000100111100011111221121121211121112222111222211222222112111211222111222222121121121112211111111111111111111111111", "positions_angstrom": [[0.65, 7.372, 8.492], [7.923, 1.244, 8.721], [8.606, 9.774, 5.708], [2.464, 3.376, 12.393], [2.896, 9.773, 10.399], [7.899, 6.527, 9.889], [7.054, 9.508, 6.15], [6.686, 6.465, 10.982], [8.242, 2.786, 9.042], [5.565, 5.491, 11.665], [3.577, 5.791, 7.083], [3.747, 8.683, 11.196], [9.646, 9.429, 8.015], [1.666, 3.479, 5.156], [8.867, 7.82, 9.994], [0.365, 2.667, 7.254], [0.145, 4.469, 12.112], [3.881, 7.433, 10.163], [6.63, 6.561, 6.886], [2.725, 1.775, 6.777], [2.504, 6.864, 6.483], [7.392, 6.573, 8.33], [2.553, 1.784, 12.266], [1.384, 1.193, 11.302], [6.962, 2.947, 11.652], [6.426, 0.661, 8.458], [5.555, 0.564, 9.771], [9.454, 4.026, 11.146], [10.016, 9.482, 6.447], [9.395, 3.806, 5.383], [9.624, 2.97, 9.897], [8.852, 5.302, 10.348], [5.092, 9.484, 11.685], [0.58, 0.2, 6.264], [6.524, 1.428, 12.038], [1.262, 1.297, 7.267], [8.175, 3.65, 7.696], [7.003, 2.709, 5.457], [6.999, 3.208, 10.044], [4.587, 4.989, 10.472], [0.353, 3.848, 6.107], [1.536, 0.612, 8.696], [5.041, 6.431, 7.174], [3.993, 1.469, 11.643], [3.737, 4.37, 6.337], [3.361, 6.87, 13.434], [5.783, 1.675, 5.766], [3.136, 2.977, 5.772], [8.815, 4.78, 16.664], [4.432, 2.27, 5.039], [3.365, 3.428, 17.626], [7.929, 3.869, 6.109], [3.347, 5.899, 9.986], [1.497, 0.021, 10.184], [6.676, 9.743, 7.723], [6.801, 7.912, 5.981], [5.627, 1.62, 7.4], [6.175, 0.134, 5.324], [4.794, 3.394, 15.497], [0.434, 5.36, 6.724], [0.163, 8.031, 6.031], [10.128, 8.458, 9.214], [0.349, 9.395, 10.317], [6.084, 4.113, 12.34], [4.74, 6.275, 12.82], [0.928, 6.899, 6.937], [2.892, 5.455, 8.514], [7.207, 5.324, 5.999], [5.292, 0.571, 11.36], [1.71, 4.785, 12.252], [2.073, 5.592, 10.902], [2.138, 5.809, 13.431], [10.201, 2.746, 19.877], [1.613, 0.375, 23.203], [10.357, 8.48, 25.213], [8.939, 6.768, 19.655], [7.161, 7.771, 19.594], [3.36, 1.792, 23.687], [3.46, 9.465, 21.172], [1.598, 9.128, 19.619], [6.862, 0.422, 25.158], [0.182, 0.663, 19.427], [10.358, 7.04, 23.69], [5.11, 7.03, 19.668], [5.097, 1.56, 19.646], [8.667, 5.42, 21.144], [5.109, 8.155, 23.4], [3.222, 1.555, 21.459], [1.614, 10.66, 21.028], [2.827, 9.668, 15.264], [5.11, 9.628, 24.788], [8.62, 5.626, 23.204], [3.359, 0.422, 25.16], [8.606, 8.152, 23.402], [3.437, 2.897, 19.741], [3.394, 4.293, 21.312], [8.417, 1.711, 19.712], [6.856, 8.481, 25.216], [5.109, 2.906, 23.396], [6.861, 5.671, 25.159], [5.11, 4.377, 24.787], [1.618, 5.292, 21.127], [6.687, 9.487, 20.819], [10.362, 5.671, 25.163], [3.36, 5.673, 25.161], [3.36, 8.482, 25.214], [8.62, 0.375, 23.204], [1.612, 5.625, 23.204], [10.362, 0.42, 25.161], [10.439, 8.117, 20.117], [10.264, 4.225, 21.344], [8.61, 2.903, 23.401], [6.981, 4.25, 21.199], [10.42, 1.584, 21.573], [10.45, 6.758, 21.627], [1.609, 8.153, 23.403], [6.784, 8.726, 17.828], [3.268, 7.974, 19.762], [3.358, 7.042, 23.689], [6.857, 7.042, 23.69], [1.61, 9.627, 24.789], [3.305, 6.792, 21.492], [8.912, 4.297, 19.155], [1.541, 3.773, 19.684], [5.114, 0.379, 23.203], [10.361, 3.23, 25.211], [8.61, 9.626, 24.789], [6.858, 3.232, 25.212], [1.612, 2.903, 23.399], [1.612, 4.376, 24.788], [8.598, 10.638, 21.019], [3.362, 3.231, 25.213], [6.955, 6.774, 21.48], [5.123, 5.499, 21.041], [6.859, 1.793, 23.688], [10.391, 9.522, 21.539], [2.379, 1.201, 18.911], [8.613, 4.377, 24.788], [5.089, 10.663, 21.101], [6.802, 1.465, 21.587], [6.67, 2.774, 19.872], [10.361, 1.79, 23.687], [5.111, 5.628, 23.202], [5.084, 4.108, 19.571], [8.461, 3.247, 12.19], [3.575, 7.325, 14.972], [4.909, 8.883, 16.314], [5.94, 0.5, 17.161], [3.425, 0.591, 14.815], [2.989, 8.164, 12.534], [1.016, 1.006, 18.116], [0.967, 10.543, 17.018], [7.953, 4.669, 17.893], [0.944, 5.004, 17.277], [2.748, 7.923, 17.239], [5.592, 9.633, 17.619], [1.6, 6.59, 19.527], [2.395, 1.011, 13.704], [0.365, 2.406, 17.834], [4.81, 0.525, 14.314], [3.459, 8.44, 16.054], [4.58, 9.521, 18.76], [7.106, 5.857, 18.284], [2.289, 3.826, 15.423], [6.93, 2.158, 15.569], [8.781, 9.188, 19.608], [3.448, 3.186, 16.127], [3.184, 1.517, 16.021], [7.092, 3.365, 17.845]]}, "run_times": ["melt and quench of 2 cells with the learned potential PET-MAD, 64 runs (169 atoms): 2,009 to 7,471 s each on 4 vCPUs (AMD EPYC, Intel Xeon).", "r²SCAN relaxation, 128 runs (169 atoms): 152 to 1,384 s each on 16 vCPUs (AMD EPYC, Intel Xeon).", "HSE06 single point, 4 runs (169 atoms): 619 to 763 s each on 16 vCPUs (AMD EPYC)."]}